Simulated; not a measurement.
{"formula": "C8H3B2Br4MnO3", "space_group": "P-1", "property": "Bader charges", "method": {"name": "r²SCAN+rVV10, with Bader's analysis of the density", "program": "our DFT code", "known_error": "In our tests on over 100 crystals, our DFT code's and VASP's mean charges of an element differed by 0.01 e in the median, and by about 0.3 e at most, in perchlorates, where our DFT code's match a calculation with all the electrons."}, "notes": ["Sites are numbered by element in the order of the structure's list, and are given only where an element's atoms differ by 0.05 e or more.", "A Bader charge is not an oxidation state: in a salt it's usually smaller, and in an alloy it also counts how the atoms share the space.", "Our own script averages the atoms' charges, and gives any maximum of the density on a bond between two like atoms of a non-metal or metalloid to those atoms.", "The remaining notes are on the crystal's structure and ground state.", "In a crystal of molecules, the gap in r²SCAN+rVV10 was typically 35 to 45% narrower than by G₀W₀ in our tests."], "structure": {"cell": {"a": 6.645, "b": 10.456, "c": 11.169, "alpha": 100.11, "beta": 105.71, "gamma": 105.48}, "sites": [["Mn", "2i", 0.2121, 0.1453, 0.3102], ["H", "2i", 0.0965, 0.3863, 0.3744], ["H", "2i", 0.3295, 0.7496, 0.526], ["H", "2i", 0.4194, 0.7362, 0.7709], ["B", "2i", 0.1746, 0.3368, 0.122], ["B", "2i", 0.36, 0.3235, 0.6042], ["C", "2i", 0.0827, 0.9085, 0.7348], ["C", "2i", 0.2039, 0.0298, 0.169], ["C", "2i", 0.2274, 0.0248, 0.4043], ["C", "2i", 0.2364, 0.3544, 0.3689], ["C", "2i", 0.3027, 0.3348, 0.2573], ["C", "2i", 0.3817, 0.3245, 0.4717], ["C", "2i", 0.4594, 0.7165, 0.5785], ["C", "2i", 0.4931, 0.2903, 0.2931], ["O", "2i", 0.2056, 0.961, 0.0774], ["O", "2i", 0.2367, 0.9507, 0.4689], ["O", "2i", 0.2723, 0.9404, 0.764], ["Br", "2i", 0.1025, 0.6308, 0.9114], ["Br", "2i", 0.1305, 0.3753, 0.6506], ["Br", "2i", 0.2895, 0.3071, 0.984], ["Br", "2i", 0.435, 0.7253, 0.2709]], "relaxed_in": "r²SCAN+rVV10", "starting_structure": "a measured one from the Crystallography Open Database"}, "values": {"mean_charges_e": {"Mn": 1.05, "H": 0.12, "B": 1.89, "C": 0.1, "O": -1.2, "Br": -0.6}, "charges_of_unlike_sites_e": {"C1": 0.96, "C2": 0.97, "C3": 0.95, "C4": -0.16, "C5": -0.82, "C6": -0.82, "C7": -0.14, "C8": -0.13}, "mean_basin_volumes_Å3": {"Mn": 9.1, "H": 6.2, "B": 4.0, "C": 10.8, "O": 20.4, "Br": 38.8}}, "ground_state": {"method": "r²SCAN+rVV10", "program": "our DFT code", "energy_above_hull_meV_per_atom": 456, "magnetic_order": "none"}, "notes_on_the_results": {"notes": ["The basins leave out 2% of the cell, where the density is under 0.001 electrons per bohr³.", "The remaining notes are on the crystal's structure and ground state.", "Its volume ends 5% smaller than in the measured structure from which it began. The calculation leaves out thermal and zero-point expansion."]}, "run_times": {"this_property": ["Our DFT code, r²SCAN+rVV10 single point with Bader charges (42 atoms, 72 k-points): 65 s on 16 vCPUs (Intel Xeon)."]}}